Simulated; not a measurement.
{"formula": "Cu6Hg3As4S12", "space_group": "R3", "property": "spin–orbit splittings at the band edges", "method": {"name": "r²SCAN with spin–orbit coupling", "program": "dft", "known_error": "In our tests on 11 semiconductors with no atom heavier than tellurium, r²SCAN's split-off energies were typically 5% under the measured ones (in Carrier and Wei, arXiv:cond-mat/0403409), while its gaps are usually too narrow, and its spin splittings have had only one test against measurement (Sakano et al., arXiv:1205.3005)."}, "notes": ["The bands, and so the gap, were made self-consistent with spin–orbit coupling, with no atom moved.", "The remaining notes are on the crystal's structure and ground state.", "r²SCAN puts Cu's and Ag's filled d levels too high, so such a compound's gap is typically 0.6 to 1.1 eV too narrow, and can close."], "caution": "Some of these results are doubtful; see the notes after them.", "structure": {"cell": {"a": 13.78, "c": 9.332}, "sites": [["Cu", "9b", 0.0347, 0.5964, 0], ["Cu", "9b", 0.0515, 0.1551, 0.6728], ["Hg", "9b", 0.109, 0.3638, 0.9971], ["As", "3a", 0, 0, 0.3093], ["As", "9b", 0.1698, 0.1164, 0.9906], ["S", "9b", 0.0386, 0.6099, 0.754], ["S", "9b", 0.0588, 0.1665, 0.4266], ["S", "9b", 0.11, 0.3448, 0.7197], ["S", "9b", 0.1933, 0.1295, 0.7486]], "relaxed_in": "r²SCAN", "starting_structure": "a measured one from the Crystallography Open Database"}, "values": {"r²SCAN_gap_without_the_coupling_eV": 0.53, "r²SCAN_gap_with_the_coupling_eV": 0.51, "valence_top_at": "Γ", "conduction_bottom_at": "Γ", "valence_spin_splitting_meV": 0, "valence_spin_splitting_coefficient_α_eV_Å": 0.07, "conduction_spin_splitting_meV": 0, "conduction_spin_splitting_coefficient_α_eV_Å": 0.06}, "ground_state": {"method": "r²SCAN", "program": "dft", "energy_above_hull_meV_per_atom": 29, "magnetic_order": "none"}, "notes_on_the_results": {"notes": ["r²SCAN's gap with the coupling, 0.51 eV, is well under HSE06's with spin–orbit coupling, 1.25, which can make the spin splittings many times too large.", "Without the coupling, the valence edge at Γ has three levels within 109 meV. With it, the second pair of levels there lies 35 meV lower than the first, and the third 130 meV lower. The closest fit to one threefold level has a split-off energy of 46 meV, with the reverse of the coupling's sign in p orbitals. That doesn't count as a value, since unrelated levels can fit so small an energy by chance.", "Without the coupling, the conduction edge isn't a threefold level that lies clear of the other bands, so it gets no split-off energy.", "Spins at the valence edge: the band's two branches lie within 1 meV of each other. Near Γ they part by 2αk, with a linear coefficient α of 0.07 eV Å across [0 0 1] and under 0.05 along it. The spins keep mostly to one axis, along [0 0 1]. Their component along it makes up 100% of their squared length, with each direction of k weighted by its splitting squared. But the spin–orbit field that splits the branches keeps less to one axis than the spins do, since they follow it more fully along some axes than along others. The field's share, which is the largest α² over the sum of α² along α's three principal axes, is 47%, and counts as the overall share. Rashba's pattern makes up 0% of the spins' squared length, with the same weights.", "Spins at the conduction edge: the band's two branches lie within 1 meV of each other. Near Γ they part by 2αk, with a linear coefficient α of 0.06 eV Å across [0 0 1] and next to nothing along it. The spins circle round the point at right angles to k, in Rashba's pattern. Their component along any one axis makes up at most 50% of their squared length, with each direction of k weighted by its splitting squared. Rashba's pattern makes up 100% of the spins' squared length, with the same weights."]}, "run_times": {"this_property": ["r²SCAN+SOC single point with band energies (25 atoms, 28 k-points, with a search for the band edges over many further k-points): 2.5 min on 16 vCPUs (AMD EPYC)."]}}